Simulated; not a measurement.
{"material": "amorphous AlScO₃ on GaAs", "family": "amorphous insulators on silicon, germanium and other cubic channels", "design": {"channel": "GaAs", "host": "Al", "guest": "Sc", "share": 0.5, "nitrogen": 0}, "what": "one periodic stack of amorphous AlScO₃ and GaAs(001), with two interfaces", "formula": "Al29Ga48Sc29As40O99", "method": "A stack is periodic, with two abrupt interfaces on GaAs(001), and has no native oxide, interlayer, hydrogen or fixed charge. Both of the channel's faces end in Ga. The insulator has just enough extra anions to take the electrons of the faces' cut bonds. The insulator was melted and quenched between the faces by the learned potential PET-MAD, with every mass set to 25 u, under restraints that keep the channel whole, its back bonds free of anions, the anions apart and the film unpolarised. Then r²SCAN relaxed it for up to about eight steps at one k-point, with the channel's inner planes held, and lined up the two sides by the potentials at their atoms. The insulator's edges are medians over 6 cells of the glass alone, which PET-MAD quenched and r²SCAN relaxed. They are from PBE0 with 1/ε∞ of exact exchange, in one snapshot of PET-MAD's zero-point and 300 K vibrations. The channel's edges are HSE06's at r²SCAN's lattice, with the valence edge raised as spin–orbit coupling raises r²SCAN's. The code is our DFT code, but for the channel's lattice and spin–orbit shift and the glass's ε∞, which are VASP's.", "check_against_measurements": {"summary": "This method failed its check, against internal photoemission from one group on 12 channels and photoemission from seven groups on silicon. Between channels, a change in the insulator's conduction edge over the channel's valence edge was 0.68 eV off (root mean square), where 0.5 was allowed and predicting no change gives 0.70. A change of insulator was 0.69 eV off for electrons, against 0.64, and 0.87 for holes, against 0.92. Without silica, both were about twice as far off as predicting no change. Against internal photoemission, the conduction edges of insulators other than silica lay 0.5 eV too low on silicon, on average, and 0.5 eV too high on germanium. Barriers for holes were 0.7 eV too high on average, and Al₂O₃'s and HfO₂'s on silicon 0.9 to 2.3 eV too high. Nine of the alloy channels weren't compared, SiGe among them. The channel's gap, which the barrier for electrons subtracts, is unchecked, as are the density, the permittivity and the bonds.", "properties": {}}, "caveats": ["The potential feels no long-range field, and it sets where the ions near the interface end up, and so the interface's dipole. Melting eight pairs again in r²SCAN moved their mean barriers by up to 0.7 eV, and the standard errors leave that out.", "A stack has a gap if r²SCAN gives it over 0.3 eV at its one k-point. The others are averaged in, and the mean is unsound if they are the majority.", "By our own rule, a cell is partly crystallised if its cations' strongest Bragg peak is over half a perfect crystal's. Glassy ones have 0.15 to 0.4 of it, and some lie between.", "The hybrid's gaps of these glasses can miss those of real films by about 2 eV either way. Silica's is 9.9 eV against a measured 8.9 (Afanas'ev and Stesmans, 2000)."], "against_photoemission": "This very pair wasn't compared. In the check's Al₂O₃ on GaAs, the insulator's conduction edge over the channel's valence edge is 0.12 eV below one group's measured value, and the barrier for holes is 1.19 eV above what follows from that group's gap of the insulator. In the check's AlLaO₃ on GaAs, the insulator's conduction edge over the channel's valence edge is 0.48 eV above one group's measured value, and the barrier for holes is 0.13 eV below what follows from that group's gap of the insulator. This design may miss by another amount.", "this_stack": {"electron_barrier_ev": 2.357, "hole_barrier_ev": 2.944, "r2scan_gap_at_one_k_point_ev": 1.727}, "mean_of_all_stacks": {"electron_barrier_ev": 2.325, "hole_barrier_ev": 2.975, "percent_with_a_gap": 100.0}, "partly_crystallised": false, "strongest_bragg_peak_of_the_cations": 0.267, "mean_atom_of_the_channel_faces": {"bonds_to_insulator_anions": 2.062, "bonds_to_insulator_cations": 0.188, "bonds_along_the_face": 0.0, "share_with_under_four_bonds": 0.0}, "largest_force_left_ev_angstrom": 0.162, "quench_ps": 14.1, "structure_from_learned_potential": {"lattice_angstrom": [[11.336, 0.0, 0.0], [0.0, 11.336, 0.0], [0.0, 0.0, 32.08]], "sites_fractional": [["Ga", 0.9741, 0.9728, 0.4387], ["Ga", 0.2762, 0.2692, 0.447], ["Ga", 0.0255, 0.5205, 0.4434], ["Ga", 0.2458, 0.729, 0.4411], ["Ga", 0.5285, 0.0375, 0.4524], ["Ga", 0.75, 0.2246, 0.4402], ["Ga", 0.4961, 0.4915, 0.4374], ["Ga", 0.7596, 0.7482, 0.4363], ["As", 0.1291, 0.3709, 0.4012], ["As", 0.3854, 0.1292, 0.4019], ["As", 0.1288, 0.8714, 0.3999], ["As", 0.3781, 0.6219, 0.3947], ["As", 0.6341, 0.3693, 0.399], ["As", 0.8786, 0.1186, 0.3936], ["As", 0.6136, 0.8754, 0.403], ["As", 0.8823, 0.6174, 0.3965], ["Ga", 0.0042, 0.2516, 0.3537], ["Ga", 0.2535, 0.0019, 0.3562], ["Ga", 0.0029, 0.7522, 0.3533], ["Ga", 0.2487, 0.4953, 0.3537], ["Ga", 0.5012, 0.25, 0.3538], ["Ga", 0.7428, 0.9941, 0.3542], ["Ga", 0.5007, 0.7526, 0.3538], ["Ga", 0.7524, 0.4976, 0.3532], ["As", 0.125, 0.125, 0.3092], ["As", 0.375, 0.375, 0.3092], ["As", 0.125, 0.625, 0.3092], ["As", 0.375, 0.875, 0.3092], ["As", 0.625, 0.125, 0.3092], ["As", 0.875, 0.375, 0.3092], ["As", 0.625, 0.625, 0.3092], ["As", 0.875, 0.875, 0.3092], ["Ga", 0.0, 0.0, 0.265], ["Ga", 0.25, 0.25, 0.265], ["Ga", 0.0, 0.5, 0.265], ["Ga", 0.25, 0.75, 0.265], ["Ga", 0.5, 0.0, 0.265], ["Ga", 0.75, 0.25, 0.265], ["Ga", 0.5, 0.5, 0.265], ["Ga", 0.75, 0.75, 0.265], ["As", 0.125, 0.375, 0.2209], ["As", 0.375, 0.125, 0.2209], ["As", 0.125, 0.875, 0.2209], ["As", 0.375, 0.625, 0.2209], ["As", 0.625, 0.375, 0.2209], ["As", 0.875, 0.125, 0.2209], ["As", 0.625, 0.875, 0.2209], ["As", 0.875, 0.625, 0.2209], ["Ga", 0.0, 0.25, 0.1767], ["Ga", 0.25, 0.0, 0.1767], ["Ga", 0.0, 0.75, 0.1767], ["Ga", 0.25, 0.5, 0.1767], ["Ga", 0.5, 0.25, 0.1767], ["Ga", 0.75, 0.0, 0.1767], ["Ga", 0.5, 0.75, 0.1767], ["Ga", 0.75, 0.5, 0.1767], ["As", 0.125, 0.125, 0.1325], ["As", 0.375, 0.375, 0.1325], ["As", 0.125, 0.625, 0.1325], ["As", 0.375, 0.875, 0.1325], ["As", 0.625, 0.125, 0.1325], ["As", 0.875, 0.375, 0.1325], ["As", 0.625, 0.625, 0.1325], ["As", 0.875, 0.875, 0.1325], ["Ga", 0.9934, 0.0094, 0.0861], ["Ga", 0.2406, 0.2572, 0.0887], ["Ga", 0.9959, 0.5069, 0.0899], ["Ga", 0.2497, 0.7525, 0.0886], ["Ga", 0.5021, 0.004, 0.0864], ["Ga", 0.7409, 0.2491, 0.0855], ["Ga", 0.4967, 0.5075, 0.0874], ["Ga", 0.7527, 0.7484, 0.0871], ["As", 0.1103, 0.3824, 0.0453], ["As", 0.373, 0.1451, 0.0438], ["As", 0.1325, 0.885, 0.0446], ["As", 0.3746, 0.6379, 0.0411], ["As", 0.615, 0.3856, 0.041], ["As", 0.8594, 0.1235, 0.0378], ["As", 0.6283, 0.872, 0.042], ["As", 0.8877, 0.6344, 0.0433], ["Ga", 0.9596, 0.2835, 0.0002], ["Ga", 0.278, 0.992, 0.003], ["Ga", 0.0183, 0.7652, 0.9971], ["Ga", 0.2258, 0.5223, 0.0045], ["Ga", 0.4453, 0.3109, 0.9981], ["Ga", 0.7577, 0.9681, 0.9905], ["Ga", 0.4919, 0.7739, 0.9942], ["Ga", 0.764, 0.503, 0.0027], ["Al", 0.3449, 0.7929, 0.6435], ["O", 0.8647, 0.9446, 0.8888], ["Sc", 0.3648, 0.6807, 0.5661], ["Sc", 0.3284, 0.9286, 0.7143], ["O", 0.44, 0.5358, 0.7901], ["Al", 0.1519, 0.1679, 0.9322], ["Sc", 0.3528, 0.9048, 0.5207], ["O", 0.8033, 0.1399, 0.637], ["O", 0.1491, 0.615, 0.4644], ["Al", 0.9547, 0.1892, 0.7887], ["Sc", 0.4389, 0.2878, 0.637], ["Al", 0.4601, 0.5434, 0.6608], ["Al", 0.4216, 0.8081, 0.9029], ["O", 0.1261, 0.6275, 0.9757], ["Al", 0.3293, 0.8037, 0.8182], ["O", 0.7636, 0.9853, 0.7098], ["O", 0.6186, 0.7925, 0.744], ["O", 0.3906, 0.8205, 0.7672], ["O", 0.4916, 0.5867, 0.7134], ["Sc", 0.6424, 0.1063, 0.6142], ["O", 0.3637, 0.4263, 0.6686], ["O", 0.0315, 0.1313, 0.647], ["O", 0.1897, 0.6958, 0.56], ["O", 0.7167, 0.63, 0.872], ["Sc", 0.1136, 0.0914, 0.527], ["Al", 0.2344, 0.062, 0.7986], ["O", 0.5541, 0.5328, 0.4939], ["Sc", 0.6203, 0.8969, 0.6849], ["Al", 0.9717, 0.4238, 0.8312], ["O", 0.1304, 0.3979, 0.6514], ["O", 0.3278, 0.4177, 0.9711], ["O", 0.5708, 0.1904, 0.6649], ["O", 0.4251, 0.9664, 0.894], ["O", 0.2696, 0.7574, 0.6914], ["O", 0.3195, 0.1527, 0.833], ["O", 0.274, 0.782, 0.9133], ["O", 0.9584, 0.1682, 0.5561], ["O", 0.4032, 0.656, 0.6281], ["O", 0.5099, 0.7309, 0.9378], ["Al", 0.6898, 0.6656, 0.7225], ["O", 0.8643, 0.1142, 0.8263], ["Al", 0.1339, 0.6801, 0.7048], ["O", 0.4654, 0.1197, 0.5942], ["Sc", 0.5672, 0.1832, 0.7266], ["Sc", 0.3189, 0.0393, 0.6202], ["O", 0.9746, 0.1259, 0.7374], ["Sc", 0.3579, 0.5643, 0.8457], ["Sc", 0.7509, 0.0855, 0.881], ["O", 0.5113, 0.0025, 0.7298], ["Al", 0.6824, 0.5772, 0.5244], ["Al", 0.2994, 0.4095, 0.916], ["Sc", 0.9809, 0.987, 0.8431], ["O", 0.802, 0.269, 0.4939], ["Al", 0.5359, 0.4737, 0.7513], ["O", 0.4366, 0.4233, 0.8872], ["O", 0.6635, 0.654, 0.5737], ["O", 0.0543, 0.9258, 0.5934], ["Sc", 0.8892, 0.7215, 0.6618], ["O", 0.2521, 0.0563, 0.7457], ["O", 0.7464, 0.4429, 0.541], ["O", 0.7049, 0.1757, 0.56], ["O", 0.0668, 0.8423, 0.9432], ["O", 0.0449, 0.2341, 0.9582], ["O", 0.8726, 0.8536, 0.4579], ["O", 0.9221, 0.3444, 0.6048], ["Al", 0.2254, 0.4149, 0.6949], ["Al", 0.4379, 0.4377, 0.5145], ["Al", 0.6798, 0.3044, 0.5303], ["O", 0.6942, 0.5093, 0.7454], ["Sc", 0.9096, 0.8833, 0.7354], ["Sc", 0.9587, 0.454, 0.6527], ["O", 0.9731, 0.0534, 0.4878], ["O", 0.5013, 0.3299, 0.7431], ["O", 0.9004, 0.346, 0.7882], ["O", 0.6665, 0.0178, 0.9445], ["Al", 0.8105, 0.3569, 0.9186], ["O", 0.3819, 0.3922, 0.4643], ["O", 0.2362, 0.0499, 0.9512], ["O", 0.8377, 0.7222, 0.7217], ["O", 0.887, 0.4391, 0.8794], ["Al", 0.5331, 0.8991, 0.7704], ["O", 0.0778, 0.8285, 0.8625], ["Al", 0.1009, 0.8263, 0.5556], ["O", 0.4292, 0.7332, 0.8538], ["O", 0.8531, 0.389, 0.972], ["Sc", 0.8372, 0.1487, 0.6988], ["O", 0.5547, 0.1645, 0.8759], ["O", 0.3552, 0.3317, 0.5819], ["Sc", 0.146, 0.5522, 0.5262], ["Al", 0.0602, 0.9723, 0.6439], ["Sc", 0.191, 0.3042, 0.6018], ["O", 0.1085, 0.4013, 0.5576], ["O", 0.2035, 0.9822, 0.6681], ["O", 0.8362, 0.5736, 0.6309], ["O", 0.3463, 0.7931, 0.4772], ["O", 0.6714, 0.7026, 0.6664], ["O", 0.4848, 0.8016, 0.5463], ["Sc", 0.4989, 0.0532, 0.9442], ["O", 0.7501, 0.6915, 0.4942], ["O", 0.033, 0.6275, 0.6689], ["Al", 0.9188, 0.8342, 0.9219], ["Al", 0.8638, 0.5959, 0.8719], ["O", 0.446, 0.0447, 0.5023], ["Sc", 0.6133, 0.5812, 0.9154], ["O", 0.0955, 0.127, 0.8089], ["Sc", 0.1545, 0.1579, 0.7022], ["O", 0.7692, 0.9138, 0.5358], ["Al", 0.9262, 0.1906, 0.6104], ["O", 0.1935, 0.3002, 0.7278], ["O", 0.2946, 0.1976, 0.6533], ["O", 0.3107, 0.8636, 0.5959], ["Sc", 0.1869, 0.9286, 0.9016], ["Sc", 0.0507, 0.7363, 0.8069], ["O", 0.5255, 0.3123, 0.5258], ["Al", 0.4496, 0.0688, 0.8505], ["O", 0.2347, 0.537, 0.8932], ["O", 0.8137, 0.2085, 0.9096], ["O", 0.986, 0.4801, 0.4966], ["O", 0.6488, 0.9292, 0.6217], ["O", 0.5784, 0.4804, 0.6346], ["O", 0.4369, 0.9024, 0.6645], ["O", 0.8617, 0.8508, 0.9733], ["O", 0.2312, 0.1286, 0.5746], ["O", 0.483, 0.2361, 0.9485], ["O", 0.9687, 0.882, 0.6744], ["Al", 0.8006, 0.3792, 0.7441], ["Sc", 0.8156, 0.0872, 0.5189], ["O", 0.688, 0.596, 0.9671], ["O", 0.9416, 0.8772, 0.7966], ["Sc", 0.347, 0.6414, 0.7496], ["O", 0.6591, 0.3966, 0.9121], ["O", 0.1748, 0.928, 0.521], ["O", 0.3332, 0.534, 0.534], ["O", 0.0983, 0.3449, 0.8375], ["O", 0.673, 0.0999, 0.4675], ["O", 0.1103, 0.0925, 0.885], ["O", 0.2578, 0.9336, 0.8288], ["O", 0.4182, 0.9227, 0.9807], ["O", 0.7307, 0.2375, 0.7396], ["O", 0.9398, 0.6826, 0.9081], ["Al", 0.1728, 0.2192, 0.853], ["Al", 0.6848, 0.5879, 0.6244], ["Sc", 0.1286, 0.6758, 0.9156], ["O", 0.2372, 0.2004, 0.4968], ["Sc", 0.9341, 0.3663, 0.5408], ["Sc", 0.3886, 0.1891, 0.5422], ["O", 0.9788, 0.7537, 0.5346], ["O", 0.2364, 0.273, 0.9032], ["O", 0.2456, 0.6732, 0.8082], ["O", 0.8827, 0.3692, 0.6985], ["Al", 0.8568, 0.8043, 0.5106], ["O", 0.2152, 0.5531, 0.7224], ["Al", 0.5386, 0.3053, 0.9019], ["O", 0.0779, 0.7638, 0.7458], ["O", 0.9621, 0.5845, 0.8262], ["O", 0.5262, 0.9801, 0.8156], ["Sc", 0.6388, 0.8338, 0.5695]]}, "structure_after_r2scan": {"lattice_angstrom": [[11.336, 0.0, 0.0], [0.0, 11.336, 0.0], [0.0, 0.0, 32.08]], "sites_fractional": [["Ga", 0.9697, 0.9695, 0.4386], ["Ga", 0.2718, 0.2655, 0.4452], ["Ga", 0.0147, 0.5153, 0.4434], ["Ga", 0.24, 0.7224, 0.4475], ["Ga", 0.5267, 0.0308, 0.4508], ["Ga", 0.7457, 0.2204, 0.4402], ["Ga", 0.4853, 0.4837, 0.4429], ["Ga", 0.758, 0.7455, 0.4349], ["As", 0.1244, 0.3694, 0.4011], ["As", 0.3859, 0.1284, 0.4009], ["As", 0.1316, 0.8699, 0.4026], ["As", 0.3757, 0.6218, 0.3991], ["As", 0.6291, 0.3702, 0.4014], ["As", 0.8761, 0.1166, 0.3934], ["As", 0.6134, 0.873, 0.4021], ["As", 0.88, 0.616, 0.3953], ["Ga", 0.0023, 0.2498, 0.3536], ["Ga", 0.2533, 0.0013, 0.3566], ["Ga", 0.0049, 0.7527, 0.3542], ["Ga", 0.2478, 0.4961, 0.3551], ["Ga", 0.5014, 0.2508, 0.354], ["Ga", 0.7419, 0.9934, 0.3537], ["Ga", 0.4974, 0.7486, 0.3544], ["Ga", 0.7482, 0.495, 0.3535], ["As", 0.125, 0.125, 0.3092], ["As", 0.375, 0.375, 0.3092], ["As", 0.125, 0.625, 0.3092], ["As", 0.375, 0.875, 0.3092], ["As", 0.625, 0.125, 0.3092], ["As", 0.875, 0.375, 0.3092], ["As", 0.625, 0.625, 0.3092], ["As", 0.875, 0.875, 0.3092], ["Ga", 0.0, 0.0, 0.265], ["Ga", 0.25, 0.25, 0.265], ["Ga", 0.0, 0.5, 0.265], ["Ga", 0.25, 0.75, 0.265], ["Ga", 0.5, 0.0, 0.265], ["Ga", 0.75, 0.25, 0.265], ["Ga", 0.5, 0.5, 0.265], ["Ga", 0.75, 0.75, 0.265], ["As", 0.125, 0.375, 0.2209], ["As", 0.375, 0.125, 0.2209], ["As", 0.125, 0.875, 0.2209], ["As", 0.375, 0.625, 0.2209], ["As", 0.625, 0.375, 0.2209], ["As", 0.875, 0.125, 0.2209], ["As", 0.625, 0.875, 0.2209], ["As", 0.875, 0.625, 0.2209], ["Ga", 0.0, 0.25, 0.1767], ["Ga", 0.25, 0.0, 0.1767], ["Ga", 0.0, 0.75, 0.1767], ["Ga", 0.25, 0.5, 0.1767], ["Ga", 0.5, 0.25, 0.1767], ["Ga", 0.75, 0.0, 0.1767], ["Ga", 0.5, 0.75, 0.1767], ["Ga", 0.75, 0.5, 0.1767], ["As", 0.125, 0.125, 0.1325], ["As", 0.375, 0.375, 0.1325], ["As", 0.125, 0.625, 0.1325], ["As", 0.375, 0.875, 0.1325], ["As", 0.625, 0.125, 0.1325], ["As", 0.875, 0.375, 0.1325], ["As", 0.625, 0.625, 0.1325], ["As", 0.875, 0.875, 0.1325], ["Ga", 0.9944, 0.0078, 0.086], ["Ga", 0.2421, 0.2552, 0.0885], ["Ga", 0.9976, 0.5053, 0.09], ["Ga", 0.25, 0.7519, 0.088], ["Ga", 0.5035, 0.002, 0.0862], ["Ga", 0.7402, 0.2485, 0.0851], ["Ga", 0.4985, 0.5048, 0.0869], ["Ga", 0.754, 0.7467, 0.0873], ["As", 0.1106, 0.3785, 0.0455], ["As", 0.3737, 0.1412, 0.0432], ["As", 0.1333, 0.8842, 0.0433], ["As", 0.3737, 0.6322, 0.0409], ["As", 0.616, 0.384, 0.039], ["As", 0.8571, 0.1183, 0.0389], ["As", 0.629, 0.8675, 0.0421], ["As", 0.8899, 0.6327, 0.0432], ["Ga", 0.9628, 0.2731, 0.0017], ["Ga", 0.2809, 0.9881, 0.0012], ["Ga", 0.0218, 0.7606, 0.9961], ["Ga", 0.226, 0.5152, 0.0038], ["Ga", 0.4442, 0.3032, 0.9964], ["Ga", 0.7595, 0.9622, 0.9906], ["Ga", 0.4909, 0.7671, 0.9949], ["Ga", 0.7736, 0.4967, 0.0018], ["Al", 0.3391, 0.7903, 0.6391], ["O", 0.8652, 0.9342, 0.8878], ["Sc", 0.3485, 0.6772, 0.5583], ["Sc", 0.335, 0.9242, 0.7121], ["O", 0.439, 0.5166, 0.7886], ["Al", 0.1541, 0.1535, 0.9323], ["Sc", 0.3336, 0.9085, 0.528], ["O", 0.8056, 0.1282, 0.6383], ["O", 0.1351, 0.6095, 0.465], ["Al", 0.969, 0.1967, 0.7929], ["Sc", 0.4566, 0.3039, 0.6302], ["Al", 0.4786, 0.5555, 0.6556], ["Al", 0.4264, 0.7915, 0.9024], ["O", 0.127, 0.621, 0.975], ["Al", 0.3376, 0.786, 0.8167], ["O", 0.7507, 0.9775, 0.7146], ["O", 0.6203, 0.7755, 0.7401], ["O", 0.3954, 0.8057, 0.7653], ["O", 0.4874, 0.5677, 0.7131], ["Sc", 0.6459, 0.0977, 0.6129], ["O", 0.3748, 0.4342, 0.6613], ["O", 0.0321, 0.1298, 0.6466], ["O", 0.171, 0.6811, 0.5639], ["O", 0.7179, 0.6208, 0.8693], ["Sc", 0.1065, 0.0965, 0.525], ["Al", 0.2439, 0.0421, 0.7993], ["O", 0.5369, 0.5249, 0.4988], ["Sc", 0.6182, 0.8841, 0.6835], ["Al", 0.955, 0.4117, 0.8301], ["O", 0.136, 0.4004, 0.6456], ["O", 0.3242, 0.4085, 0.9693], ["O", 0.5649, 0.186, 0.6599], ["O", 0.4391, 0.9481, 0.893], ["O", 0.2656, 0.7616, 0.689], ["O", 0.3199, 0.1358, 0.8355], ["O", 0.2778, 0.7697, 0.9128], ["O", 0.9558, 0.1598, 0.5578], ["O", 0.3969, 0.6555, 0.6226], ["O", 0.5128, 0.7165, 0.939], ["Al", 0.68, 0.6461, 0.7138], ["O", 0.8702, 0.1085, 0.8259], ["Al", 0.1356, 0.6747, 0.7013], ["O", 0.4721, 0.1046, 0.5874], ["Sc", 0.5915, 0.1698, 0.7212], ["Sc", 0.3278, 0.0484, 0.6196], ["O", 0.9937, 0.1535, 0.7391], ["Sc", 0.3593, 0.5476, 0.8436], ["Sc", 0.7571, 0.0789, 0.8813], ["O", 0.5137, 0.9881, 0.7268], ["Al", 0.673, 0.571, 0.5223], ["Al", 0.2948, 0.3974, 0.9142], ["Sc", 0.976, 0.9696, 0.8394], ["O", 0.8004, 0.2634, 0.4938], ["Al", 0.5386, 0.4566, 0.75], ["O", 0.4312, 0.4057, 0.885], ["O", 0.6565, 0.6505, 0.5701], ["O", 0.0304, 0.8678, 0.6106], ["Sc", 0.9162, 0.7441, 0.6447], ["O", 0.2599, 0.0476, 0.7465], ["O", 0.7381, 0.4386, 0.5408], ["O", 0.708, 0.1753, 0.5606], ["O", 0.0705, 0.8346, 0.9413], ["O", 0.0635, 0.2023, 0.9685], ["O", 0.8706, 0.8488, 0.4585], ["O", 0.9103, 0.3446, 0.605], ["Al", 0.2374, 0.4142, 0.6872], ["Al", 0.4211, 0.4184, 0.5213], ["Al", 0.6769, 0.2988, 0.5289], ["O", 0.6928, 0.5006, 0.741], ["Sc", 0.8905, 0.8471, 0.7352], ["Sc", 0.9656, 0.4694, 0.6475], ["O", 0.9663, 0.0555, 0.4867], ["O", 0.5247, 0.3076, 0.7452], ["O", 0.883, 0.3444, 0.7869], ["O", 0.6683, 0.0119, 0.9451], ["Al", 0.8083, 0.3482, 0.9197], ["O", 0.3711, 0.3839, 0.4672], ["O", 0.2523, 0.0409, 0.9473], ["O", 0.816, 0.7229, 0.7005], ["O", 0.8849, 0.4308, 0.8803], ["Al", 0.5381, 0.8848, 0.7678], ["O", 0.0824, 0.8174, 0.8594], ["Al", 0.086, 0.8133, 0.5619], ["O", 0.432, 0.7134, 0.8536], ["O", 0.8594, 0.377, 0.9723], ["Sc", 0.862, 0.106, 0.6978], ["O", 0.5587, 0.1518, 0.8751], ["O", 0.3678, 0.3358, 0.5702], ["Sc", 0.1327, 0.5437, 0.5261], ["Al", 0.0651, 0.9733, 0.6486], ["Sc", 0.2035, 0.3042, 0.5974], ["O", 0.1013, 0.3852, 0.5546], ["O", 0.2103, 0.9946, 0.6684], ["O", 0.839, 0.5935, 0.6242], ["O", 0.3136, 0.7664, 0.4952], ["O", 0.6221, 0.6608, 0.6606], ["O", 0.4734, 0.8126, 0.5503], ["Sc", 0.4988, 0.042, 0.9434], ["O", 0.7422, 0.6846, 0.4916], ["O", 0.0445, 0.6427, 0.6598], ["Al", 0.9204, 0.8278, 0.922], ["Al", 0.8647, 0.5885, 0.8725], ["O", 0.4348, 0.0288, 0.4985], ["Sc", 0.62, 0.5733, 0.9144], ["O", 0.1013, 0.0934, 0.8096], ["Sc", 0.1558, 0.1585, 0.7063], ["O", 0.7578, 0.9104, 0.5347], ["Al", 0.9227, 0.1916, 0.6114], ["O", 0.2172, 0.3022, 0.7228], ["O", 0.3058, 0.2128, 0.644], ["O", 0.2896, 0.8696, 0.5949], ["Sc", 0.1908, 0.916, 0.8989], ["Sc", 0.0522, 0.719, 0.8055], ["O", 0.527, 0.2951, 0.5191], ["Al", 0.4562, 0.0521, 0.8495], ["O", 0.231, 0.5238, 0.8904], ["O", 0.8218, 0.2004, 0.9109], ["O", 0.9724, 0.4753, 0.4965], ["O", 0.6603, 0.9182, 0.6231], ["O", 0.5783, 0.462, 0.6256], ["O", 0.4366, 0.8976, 0.66], ["O", 0.8671, 0.8476, 0.9737], ["O", 0.2368, 0.1253, 0.5714], ["O", 0.4804, 0.2257, 0.9471], ["O", 0.9659, 0.9201, 0.6859], ["Al", 0.8095, 0.3779, 0.738], ["Sc", 0.8103, 0.0812, 0.5181], ["O", 0.7191, 0.585, 0.9602], ["O", 0.9304, 0.8507, 0.7963], ["Sc", 0.3493, 0.6263, 0.7475], ["O", 0.6562, 0.3848, 0.9119], ["O", 0.1483, 0.9274, 0.53], ["O", 0.314, 0.5276, 0.5315], ["O", 0.0624, 0.2986, 0.8301], ["O", 0.6697, 0.0949, 0.4677], ["O", 0.1043, 0.0774, 0.8867], ["O", 0.2713, 0.916, 0.8297], ["O", 0.4212, 0.9139, 0.9811], ["O", 0.7557, 0.2344, 0.7241], ["O", 0.9416, 0.6768, 0.9076], ["Al", 0.1637, 0.1937, 0.8524], ["Al", 0.6871, 0.5736, 0.6175], ["Sc", 0.1304, 0.6656, 0.9144], ["O", 0.2341, 0.1885, 0.4934], ["Sc", 0.9248, 0.3586, 0.5402], ["Sc", 0.3945, 0.1744, 0.5359], ["O", 0.9595, 0.7515, 0.5398], ["O", 0.2184, 0.2675, 0.9003], ["O", 0.2483, 0.6597, 0.8061], ["O", 0.9029, 0.4261, 0.6996], ["Al", 0.8454, 0.7985, 0.5106], ["O", 0.2182, 0.5487, 0.7168], ["Al", 0.537, 0.2927, 0.9005], ["O", 0.0598, 0.7374, 0.7431], ["O", 0.9646, 0.5711, 0.8272], ["O", 0.5301, 0.966, 0.8131], ["Sc", 0.6299, 0.8283, 0.5698]]}, "definitions": "The barrier for holes is the channel's valence edge less the insulator's, and that for electrons is the insulator's conduction edge less the channel's. By our own rule, the glass's valence edge passes over one filled level for every 20 anions, which in oxides usually puts it 0.2 to 0.7 eV under the highest, and with nitrogen can put it further. Its conduction edge passes over up to as many empty levels that are spread over fewer than ten atoms.", "run_times": ["r²SCAN and HSE06 on the channel's crystal in our DFT code (8 atoms): 46 s on 16 vCPUs (Intel Xeon).", "melt, quench and vibrations of the glass with PET-MAD, 6 runs (115 atoms): 2,733 to 3,621 s each on 4 vCPUs (AMD EPYC).", "r²SCAN relaxation of the glass in our DFT code, 6 runs (115 atoms): 91 to 997 s each on 16 vCPUs (AMD EPYC, Intel Xeon).", "levels of the glass in our DFT code, once with HSE06 and twice with dielectric-dependent PBE0, 6 runs (115 atoms): 231 to 349 s each on 16 vCPUs (AMD EPYC, Intel Xeon).", "melt and quench of the insulator on the channel with PET-MAD, 10 runs (245 atoms): 588 to 1,411 s each on 16 vCPUs (AMD EPYC, Intel Xeon).", "r²SCAN relaxation of the stack in our DFT code, 10 runs (245 atoms): 208 to 776 s each on 16 vCPUs (AMD EPYC, Intel Xeon)."]}